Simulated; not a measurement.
{"property": "migration barrier of a dopant or an impurity", "host": "Si", "host_structure": "diamond-cubic", "guest": "V", "defect": "interstitial V", "charge": 0, "unpaired_electrons": 1, "choice_of_charge": "A rough first look in r²SCAN tried the charges +2, +1 and 0. This one was taken as the lowest of those over part of the gap. It needn't be the stable one at a given Fermi level.", "definition": "The highest point of the lowest path that was found on which the guest can travel without end in at least one direction, counted from the defect's lowest form (a form is a relaxed local minimum), at a fixed charge and spin. As for diffusion in equilibrium, the path needn't pass through that form, though a guest that starts there has to get out of it first. The guest may take a host atom's site while that atom stays beside it (within 3.3 Å for the lowest form, unless the path has a lower one, and about 4.7 Å on the way, or 0.3 Å more in the larger cell). It leaves out the energy to form the defect, and any trapping at others.", "method": "Plane-wave PAW DFT in our DFT code, on the host's r²SCAN lattice, with the supercell fixed and all atoms free. Forms were relaxed from many starts and joined by climbing-image elastic bands, in r²SCAN at 420 eV, in 64 sites with 2×2×2 k-points. The search then went on from its low forms and hops in 216 sites with one mean-value k-point. In all it took 91 relaxations and 33 bands in r²SCAN. r²SCAN's barrier is from single points on the deciding structures, at 520 eV with 2×2×2 k-points. HSE06's adds to each of those the change from r²SCAN to HSE06 in the 64-site cell, where both relaxed the forms and the bands. HSE06 had no search of its own. The number of unpaired electrons was held, and a path on which it changes could be lower. There is no zero-point, thermal, spin–orbit or added dispersion term.", "known_errors": "Against measured barriers of interstitials, r²SCAN missed 13 in covalent semiconductors, mostly silicon, by 0.11 eV on average (at worst 0.75 too low); 5 of H, Li and He in TiO₂, SnO₂ and In₂O₃ by 0.42 eV on average (at worst 1.15 too low); and 10 loosely measured ones, most in nitrides, by 0.43 eV on average (at worst 1.15 too low). HSE06 did about as well. None was of a halogen or in HfO₂, ZrO₂ or Al₂O₃, and a measured barrier can include trapping or be along a harder direction. The search can miss a lower form or path. A second one, with other random starts and twice the effort, moved 3 of 97 barriers by over 0.1 eV. VASP, on the same structures, came within 0.02 eV of 18 r²SCAN barriers of closed-shell defects in hosts with a gap, on average, and 0.11 at worst.", "doubts": ["Some of these results are doubtful; see the notes after them."], "migration_barrier_eV": {"r2SCAN": 1.61, "HSE06": 1.52}, "r2SCAN_barrier_is_for_travel": "in all three dimensions", "directions": {"about": "These are r²SCAN's as relaxed, and those by extent count from form A. Directions and planes are in the conventional cell, and stand for their equivalents, which together may span more dimensions than one path does. All but the lowest had a lighter search, and so are upper bounds.", "r2SCAN_barriers_by_extent_of_travel_eV": {"in all three dimensions": 1.62}}, "path": {"about": "Structures and energies here are r²SCAN's as relaxed, before the final single points, and energies count from form A. A letter stands for all of a form's copies by symmetry, and a hop may be taken either way. Up to five of the lowest forms are listed, with those on the path. Other atoms than those named may lie well off their sites.", "forms": {"A": {"r2SCAN_energy_eV": 0.0, "is": "V between the sites. Nearest to the guest are 4 Si at 2.39 to 2.46 Å and 6 Si at 2.68 to 2.78 Å."}, "B": {"r2SCAN_energy_eV": 1.58, "is": "V between the sites. Nearest to the guest are 6 Si at 2.38 to 2.46 Å."}}, "hops": [{"hop": 1, "between": ["A", "B"], "largest_moves": "V by 1.2 Å", "r2SCAN_energies_along_it_eV": [0.0, 0.17, 1.17, 1.56, 1.62], "is_the_highest": true, "its_moments_or_occupations_change_on_the_way": true}], "a_sequence_of_hops_that_repeats": [1, 1], "at_the_highest_saddle": "Nearest to the guest are 6 Si at 2.38 to 2.46 Å."}, "other_spins_with_energies_over_this_lowest_form": [{"unpaired_electrons": 5, "lowest_form_eV": {"r2SCAN": 0.0, "HSE06": -0.09}, "top_of_its_path_eV": {"r2SCAN": 1.18, "HSE06": 0.92}}, {"unpaired_electrons": 3, "lowest_form_eV": {"r2SCAN": 0.12, "HSE06": 0.03}, "top_of_its_path_eV": {"r2SCAN": 1.38, "HSE06": 1.12}}], "r2SCAN_as_relaxed_by_sites_in_the_supercell_eV": {"64": 1.59, "216": 1.62, "64, for the larger cell's form and saddle": 1.6}, "structures": {"about": "The cells are the host's r²SCAN ones. The atoms are those within 4.5 Å of the guest, in Å from it, as r²SCAN relaxed them. The saddle needn't lie beside the lowest form.", "space_group": "Fd-3m (227)", "conventional_cell_ang": [[5.444, 0.0, 0.0], [0.0, 5.444, 0.0], [0.0, 0.0, 5.444]], "supercell_ang": [[0.0, -16.332, 0.0], [-16.332, 0.0, 0.0], [0.0, 0.0, -16.332]], "lowest_form": ["V 0.00 0.00 0.00", "Si -1.39 1.38 -1.37", "Si -1.40 -1.38 1.39", "Si 1.38 1.42 1.43", "Si 1.39 -1.44 -1.43", "Si 2.68 0.00 0.00", "Si 0.01 -0.02 -2.74", "Si 0.01 -2.74 -0.02", "Si 0.01 2.75 0.02", "Si 0.01 0.02 2.76", "Si -2.78 0.00 0.00", "Si 4.06 1.36 -1.36", "Si 4.06 -1.36 1.36"], "highest_saddle": ["V 0.00 0.00 0.00", "Si -0.67 2.15 0.77", "Si 0.67 -2.16 -0.77", "Si -2.17 0.66 -0.80", "Si 2.17 -0.67 0.80", "Si 0.78 0.74 2.21", "Si -0.77 -0.74 -2.21", "Si 2.02 2.02 -2.02", "Si -2.02 -2.03 2.02", "Si 0.67 0.68 -3.42", "Si -0.67 -0.68 3.42", "Si -3.43 -0.69 0.66", "Si 3.43 0.69 -0.66", "Si 0.69 3.43 -0.67", "Si -0.69 -3.44 0.67"]}, "notes_on_the_results": {"doubts": ["If the spin changes on the way, to 5 unpaired electrons, the barrier in r²SCAN could be as low as 1.18 eV. The crossing between the spins wasn't calculated.", "In HSE06 the form with 5 unpaired electrons is 0.09 eV lower, and its own barrier is 1.00 eV.", "If the spin changes on the way, to 3 unpaired electrons, the barrier in r²SCAN could be as low as 1.38 eV. The crossing between the spins wasn't calculated.", "If the spin changes on the way, to 3 unpaired electrons, the barrier in HSE06 could be as low as 1.12 eV. The crossing between the spins wasn't calculated."]}, "warnings_in_any_run_including_those_set_aside": {"cutoff_below_recommended": "The cutoff of 420 eV is below the recommended 500 eV.", "changed_orbitals": "An atom's p, d or f electrons moved to other orbitals or atoms between two SCF runs.", "neb_electronic_states": "The barrier may be based on energies from two different electronic states.", "barrier_in_doubt": "The path is highest at an end point, so it has no barrier, to the accuracy of force_tolerance.", "neb_end_point": "The last end point has a residual force of 0.115 eV/Å, so the barrier from this end point is underestimated."}, "run_times": ["a first look at one charge, with several r²SCAN relaxations side by side, in our DFT code (65 atoms): 416 s on 16 vCPUs (AMD EPYC).", "a stretch of the search, which is many r²SCAN relaxations and elastic bands, in our DFT code, 7 runs (65 to 217 atoms): 1,616 to 7,982 s each on 16 vCPUs (AMD EPYC).", "r²SCAN single point, in our DFT code, 10 runs (65 atoms): 28 to 69 s each on 16 vCPUs (AMD EPYC).", "r²SCAN single point, at the higher cutoff and on the finer mesh, in our DFT code, 6 runs (217 atoms): 346 to 551 s each on 16 vCPUs (AMD EPYC).", "relaxations in r²SCAN and then in HSE06, in our DFT code, 3 runs (65 atoms): 258 to 721 s each on 16 vCPUs (AMD EPYC).", "elastic bands in r²SCAN and then in HSE06, with their ends' relaxations, in our DFT code, 3 runs (65 atoms): 945 to 2,143 s each on 16 vCPUs (AMD EPYC).", "elastic bands in r²SCAN and then in HSE06, with their ends' relaxations, in our DFT code, 3 runs (65 atoms): 1,017 to 1,820 s each on 32 vCPUs (AMD EPYC).", "HSE06 single point, in our DFT code, 3 runs (65 atoms): 166 to 335 s each on 16 vCPUs (AMD EPYC)."]}